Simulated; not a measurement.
{"formula": "InS", "space_group": "I4/mmm", "property": "core-level binding energy in X-ray photoemission", "of": {"line": "In 3d5/2"}, "method": {"name": "HSE06 without the valence electrons' spin–orbit coupling, with a core electron taken out of one atom in a supercell of 36 atoms, and the valence electrons relaxed (ΔSCF)", "program": "dft", "known_error": "In our tests without moments, this calculation in HSE06 put 15 measured lines of elements past Ti too low by 0.4 to 2.8 eV, so only differences between one element's crystals should be set against measurements."}, "notes": ["The hole leaves the supercell charged. The DFT code adds 0.20 eV for its periodic images, with the electrons' permittivity of 10.7 to 12.6 that it gives in r²SCAN.", "Counted from the valence band's top, an energy tells as much of that top as of the atom's charge, and a spectrum that is counted from the Fermi level would lie higher.", "The energies are the calculation's own, with no measured line to set their scale. In the supercell, the DFT code's search for a lower state of the electrons was off. Satellites, vibrations and surfaces are left out."], "caution": "The crystal's structure or ground state is in some doubt; see the notes after the results.", "values": {"binding_energy_from_the_valence_band_top_eV": 441.63, "counted_from": "the valence band's top"}, "structure": {"cell": {"a": 3.981, "c": 11.272}, "sites": [["In", "4e", 0, 0, 0.124], ["S", "4e", 0, 0, 0.3481]], "relaxed_in": "r²SCAN", "starting_structure": "a calculated one from the Materials Cloud three-dimensional crystals database, as copied in the data set Massive Atomic Diversity"}, "ground_state": {"method": "r²SCAN", "program": "dft", "energy_above_hull_meV_per_atom": 44, "magnetic_order": "none"}, "notes_on_the_results": {"notes": ["The same calculation in plain r²SCAN gives 444.19 eV. Part of that difference is the core's own, and alike in all of the element's crystals.", "The energies include +0.06 eV, by which a finer search of the k-points moves their zero in the ground state's own functional.", "The remaining notes are on the crystal's structure and ground state.", "The crystal lies 44 meV per atom above another structure of this formula, one built by analogy with a form of InSe, in space group P6_3/mmc.", "Another structure of this formula, a measured one (COD 1540925) in space group Pnnm, lies 39 meV per atom below the crystal.", "In r²SCAN, a gap as narrow as this crystal's is often half the real one, or less."]}, "run_times": {"this_property": ["HSE06 single point (4 atoms, 72 k-points): 4 s on 16 vCPUs (AMD EPYC).", "r²SCAN DFPT permittivity and Born charges with their ground state (4 atoms, 400 k-points, further k-points of its own for the field's response): 19 s on 4 vCPUs (AMD EPYC).", "pydefect, image-charge correction: 2 s on 4 vCPUs (AMD EPYC).", "HSE06 ΔSCF core-level binding energy from a ground state and a spin-polarised core-hole run (36 atoms, 2×2×2 k-mesh): 5.0 min on 16 vCPUs (AMD EPYC).", "r²SCAN single point (4 atoms, 72 k-points): 4 s on 4 vCPUs (AMD EPYC).", "r²SCAN ΔSCF core-level binding energy from a ground state and a spin-polarised core-hole run (36 atoms, 2×2×2 k-mesh): 17 s on 16 vCPUs (AMD EPYC).", "Together these used 86 vCPU-minutes."]}}